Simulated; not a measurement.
{"formula": "Te4O9", "space_group": "R-3", "property": "Seebeck coefficient against doping and temperature", "of": {"carriers": "holes"}, "method": {"name": "Boltzmann equation at a constant relaxation time, on HSE06's bands with spin–orbit coupling, as our own script fitted them to its levels and r²SCAN's", "program": "The DFT code and BoltzTraP2 26.3.1"}, "notes": ["BoltzTraP2 interpolated the bands from 116 k-points that symmetry leaves distinct, and misses further points near the edges by about 2 meV.", "Each mass is that of one parabolic band with as many holes and the same conductivity or Seebeck coefficient.", "The values without an axis are for grains of all orientations side by side.", "While one sign of carrier conducts, the coefficient depends on how the relaxation time changes with energy, and not on its length. The second set of values has scattering in proportion to the density of states, which in doped crystals missed measurements by more, nearly always falling short, and sometimes had the wrong sign.", "Doping only moves the Fermi level in the static crystal's bands, which is crude at 10²¹ per cm³. Phonon drag and polarons are left out, and whether the crystal can be so doped or so heated isn't calculated.", "The remaining notes are on the crystal's structure and ground state.", "The gap in r²SCAN+rVV10 is typically 20 to 30% too narrow, by our tests."], "caution": "Some of these results are doubtful; see the notes after them.", "values": {"net_doping_per_cm3": [1e+18, 1e+19, 1e+20, 1e+21], "seebeck_coefficient_microvolt_per_K": {"300 K": [693, 495, 297, 111], "600 K": [761, 563, 365, 170], "900 K": [796, 598, 400, 202]}, "seebeck_coefficient_with_scattering_by_density_of_states_microvolt_per_K": {"300 K": [654, 456, 260, 77], "600 K": [727, 529, 331, 140], "900 K": [772, 573, 375, 181]}, "seebeck_coefficient_by_axis_microvolt_per_K": {"a": {"300 K": [688, 490, 292, 105], "600 K": [754, 555, 357, 162], "900 K": [789, 590, 392, 195]}, "c": {"300 K": [707, 509, 312, 124], "600 K": [778, 580, 382, 188], "900 K": [811, 613, 414, 217]}}, "conductivity_over_relaxation_time_1e18_per_ohm_m_s": {"300 K": [0.013, 0.13, 1.3, 11], "600 K": [0.0095, 0.095, 0.94, 8.5], "900 K": [0.0075, 0.075, 0.75, 6.9]}, "conductivity_over_relaxation_time_by_axis_1e18_per_ohm_m_s": {"a": {"300 K": [0.014, 0.14, 1.4, 12], "600 K": [0.01, 0.1, 0.99, 8.7], "900 K": [0.0076, 0.076, 0.75, 6.8]}, "c": {"300 K": [0.01, 0.1, 1.0, 9.5], "600 K": [0.0086, 0.086, 0.85, 8.0], "900 K": [0.0073, 0.073, 0.73, 6.9]}}, "fermi_level_below_the_valence_band_top_eV": {"300 K": [-0.15, -0.09, -0.03, 0.05], "600 K": [-0.36, -0.24, -0.12, 0.02], "900 K": [-0.58, -0.4, -0.22, -0.03]}, "conductivity_mass_in_electron_masses": {"300 K": [2.2, 2.2, 2.3, 2.6], "600 K": [3.0, 3.0, 3.0, 3.3], "900 K": [3.7, 3.7, 3.8, 4.1]}, "seebeck_mass_in_electron_masses": {"300 K": [4.7, 4.7, 4.6, 4.1], "600 K": [4.0, 4.0, 3.9, 3.7], "900 K": [3.5, 3.5, 3.5, 3.3]}, "highest_power_factor_over_relaxation_time_1e10_W_per_m_K2_s": {"300 K": 16, "600 K": 25, "900 K": 28}, "doping_at_that_power_factor_per_cm3": {"300 K": 4e+20, "600 K": 9e+20, "900 K": 1e+21}, "seebeck_coefficient_at_that_power_factor_microvolt_per_K": {"300 K": 172, "600 K": 183, "900 K": 202}, "gap_of_these_bands_eV": 3.56}, "structure": {"cell": {"a": 9.327, "c": 14.464}, "sites": [["Te", "6c", 0, 0, 0.1817], ["Te", "18f", 0.0214, 0.2847, 0.5808], ["O", "18f", 0.0187, 0.1735, 0.2593], ["O", "18f", 0.0303, 0.7713, 0.5461], ["O", "18f", 0.0328, 0.1795, 0.9004]], "relaxed_in": "r²SCAN+rVV10", "starting_structure": "a measured one from the Crystallography Open Database"}, "ground_state": {"method": "r²SCAN+rVV10", "program": "dft", "energy_above_hull_meV_per_atom": 0, "magnetic_order": "none"}, "notes_on_the_results": {"notes": ["The bands are r²SCAN's, corrected by a fit to HSE06's own levels at 36 k-points. Near the edges the fit misses a point that is left out of it by about 5 meV, on average.", "The bands have a gap of 3.56 eV, against a gap of 2.82 eV in r²SCAN with spin–orbit coupling.", "Within 0.3 eV of their top, the valence bands have maxima at the zone-boundary point k = (0, 0.5, 1) (3 valleys), at the zone-boundary point k = (0, 0.5, 1) (3 valleys, 0.10 eV lower) and at the zone-boundary point k = (0, 0, 1.5) (one valley, 0.21 eV lower). Here k is in the reciprocal axes of the conventional cell. Valleys with a barrier of under 15 meV between them count as one.", "The highest power factor is sought among the dopings of 10¹⁷ to 10²¹ per cm³ that give the coefficient the carriers' own sign, and leave the Fermi level within 0.5 eV of the gap. At 900 K it is still rising at one of those limits."], "on_the_method": {"known_error": "In our only tests with gaps over 1 eV in r²SCAN, on three oxides and TiCoSb, whose gaps reach 2.2 eV, it fell short of all 14 measured coefficients, typically by a third."}}, "run_times": {"this_property": ["r²SCAN single point (26 atoms, 32 k-points): 13 s on 4 vCPUs (AMD EPYC).", "r²SCAN single point (26 atoms, 5×5×5 k-mesh): 9 s on 16 vCPUs (AMD EPYC).", "r²SCAN single point with band energies, 3 runs (26 atoms, 32 k-points): from 9 s (bands at 25 k-points) to 11 s (bands at 48 k-points) on 16 vCPUs (AMD EPYC), summing to 29 s.", "r²SCAN+SOC single point with band energies, 5 runs (26 atoms, 32 k-points): from 18 s (bands at 6 k-points) to 57 s (bands at 60 k-points) on 16 vCPUs (AMD EPYC), summing to 2.9 min.", "Gaussian-process model of a hybrid's correction to the bands, 3 runs: 2 s each on 4 vCPUs (AMD EPYC), summing to 6 s.", "HSE06+SOC single point with band energies, 5 runs (26 atoms, 3×3×3 k-mesh, bands at 6 k-points, light settings): 2.9 to 4.4 min each on 16 vCPUs (AMD EPYC), summing to 19 min.", "BoltzTraP2, band interpolation and Boltzmann transport (26 atoms, 13 bands, 116 irreducible k-points): 5 s on 4 vCPUs (AMD EPYC).", "BoltzTraP2, band interpolation and search for valleys (26 atoms, 13 bands, 116 irreducible k-points): 3 s on 4 vCPUs (AMD EPYC).", "Together these used 6.0 vCPU-hours."]}}